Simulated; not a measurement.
{"fragment": "(CH3)2NNH2", "formula": "C2H8N2", "covered_by": "I*, 6 in the cell, or 5.3 a nm²", "face": "Mo(110)", "about": "Part of a network of reactions for the thermal atomic layer deposition of Mo on itself. The slab was cut from the crystal at rev-vdW-DF2's lattice (a = 3.149 Å), and is 6.7 Å thick, with its lowest 50% of atoms held. In rev-vdW-DF2's tests of this slab with Cl, CO and an adatom, a finer k-mesh than the energies' moved an energy of adsorption by up to 0.03 eV (1.5%), a wider cell (where the site was the same) by 0.02 eV (0.8%), and more held layers by 0.02 eV (0.9%), where the percentages are of those energies' mean size. ", "method": "Plane-wave PAW DFT in our DFT code. rev-vdW-DF2 made the structures and vibrations, from starts that learned potentials proposed, and r²SCAN+rVV10, optB88-vdW and RPBE are single points on those structures. optB88-vdW is close kin to rev-vdW-DF2, so their agreement shows little. RPBE has no dispersion, so it binds large fragments too weakly, to the slab and to each other. A star marks what is adsorbed. Energies are electronic, with no zero-point energy unless they say so. PET-MAD ran with D3 dispersion. The slab is Mo64, with its lowest 32 atoms held, in a cell of 1.12 nm² by 25 Å, with a dipole correction. Its k-mesh is 2×2 shifted for structures and 3×3 for energies, which are extrapolated from a Gaussian smearing of 0.2 eV. Each energy had a search for lower electronic states. rev-vdW-DF2's also tested for a magnet, and the other methods have spin only where it found one. In a bond or a structure the slab's atoms are marked (s) and the layer's (l), and z is from the slab's highest atom under the layer alone. Atoms count as bonded within 1.22 times the sum of their covalent radii plus 0.1 Å, and hollows of different stacking aren't told apart. Wavenumbers are with the slab held still, so by the reduced mass the stretch of a bond to one of its atoms is too low, by up to about half where that atom is much the lighter. The layer is held still too, so the stretch of a heavy atom's bond to one of its light atoms can be several times too low. The layer's copies are spectators, and whatever the equation names is added to them. Every structure has that same count, which stay whole on the slab but are arranged anew, and its energy is taken against the layer alone, as its own search arranged it, which needn't be the lowest way. What is added can squeeze the spectators into the rest of a small cell, which can cost more than on a wide face at this coverage. Only a metal atom that is added, bare or in a complex, may bond to spectators, and not if one of its ligands is their like. Any other bond to one counts as another species, and so as another step. Whether such a layer would form, or last at a process's temperature, isn't tested here.", "the_layer_alone_in_rev-vdW-DF2": {"copies_by_their_bonds": {"I to 3 Mo": 6}}, "known_errors": ["Against 9 binding energies of H, O and small molecules on Ru, Rh and Ir, derived from measurements, the mean absolute error was 0.33 eV (29% of the mean size) in rev-vdW-DF2, 0.49 (43%) in r²SCAN+rVV10, 0.33 (29%) in optB88-vdW and 0.29 (25%) in RPBE. In rev-vdW-DF2, all of them were too strong. RPBE's error is mostly that of NH₃ and two alkanes, which it binds too weakly or not at all. In rev-vdW-DF2, 7 differences between them of over 0.2 eV (0.61 on average) were 25% off, and 100% had the right sign. So rev-vdW-DF2 missed our pass mark (0.2 eV and 25%, with differences under 50% off and 85% right in sign). Trends between faces are barely tested. No measured case had a halogen, a precursor or a large ligand, or was on Mo or a compound.", "That check is of clean faces. Among spectators only two values were checked, water's binding among O on Ru and CO's barrier to burning among O on Rh (with 0.44 of a layer, against the measured 0.5), and the mean absolute error was 0.18 eV (20% of the mean size) in rev-vdW-DF2, 0.33 (37%) in r²SCAN+rVV10, 0.18 (21%) in optB88-vdW and 0.27 (30%) in RPBE. These are too few for a pass.", "A lower arrangement may exist. A fragment that is no step's reactant has seldom had such a start.", "Of 161 random states and tops on covered faces, a search twice as long from another seed found one lower by over 0.1 eV for 29 (18%), by 1.12 eV at most, and only a higher one for 25. It found one for 1 of the 2 that had none.", "In 14 random cases with no spin in the narrower cells, VASP's r²SCAN+rVV10 gave the saddles' heights over their two ends within 0.008 eV of this program's on average (1.0% of their mean size), and 0.04 eV at worst."], "search": "The learned potential PET-MAD relaxed 72 starts, and then 32 changes to the lowest. Another learned potential relaxed the lowest again. DFT relaxed 4 of the proposed structures.", "reaction": "(CH3)2NNH2(g) → (CH3)2NNH2*", "its_energy_eV": {"covered": {"rev-vdW-DF2": -0.95, "r²SCAN+rVV10": -1.13, "optB88-vdW": -1.01, "RPBE": 0.24, "range": "1.37 eV, 165% of their mean size (0.18 eV without RPBE)", "signs": "differ, but only by RPBE's"}, "clean": {"rev-vdW-DF2": -1.78, "r²SCAN+rVV10": -1.97, "optB88-vdW": -1.8, "RPBE": -0.61}}, "rise_from_the_clean_face_eV": {"rev-vdW-DF2": 0.82, "r²SCAN+rVV10": 0.84, "optB88-vdW": 0.79, "RPBE": 0.85, "range": "0.06 eV, 7% of their mean size (0.05 eV without RPBE)", "signs": "agree"}, "in_rev-vdW-DF2": {"bonded": "N to 1 Mo", "bonded_on_the_clean_face": "N to 1 Mo (×2)", "bonds_to_the_slab_Å": {"N10–Mo(s)": [2.35]}, "own_bonds_Å": {"C1–N5": 1.45, "N5–C6": 1.46, "N5–N10": 1.45}, "bader_charge_e": -0.0, "bader_charges_e": {"C1": 0.32, "N5": -0.64, "C6": 0.32, "N10": -0.74}, "work_function_eV": {"the_layer_alone": 4.17, "with_it": 3.65}, "wavenumbers_cm-1": "79 90 114 124 134 199 283 320 378 420 487 548 792 954 1013 1077 1102 1118 1186 1225 1301 1382 1405 1421 1430 1438 1448 1537 2826 2836 2979 2984 3025 3037 3146 3271", "to_the_nearest_spectators_Å": ["H3–I(l) 2.93", "H12–I(l) 3.01", "H11–I(l) 3.11"], "structure_Å": "C1 0.00 0.00 3.82; H2 0.96 -0.36 4.25; H3 -0.22 -0.59 2.93; H4 -0.79 -0.16 4.57; N5 0.05 1.41 3.47; C6 0.49 2.21 4.62; H7 1.49 1.89 4.98; H8 0.53 3.27 4.34; H9 -0.24 2.09 5.43; N10 0.99 1.58 2.38; H11 1.17 2.59 2.31; H12 1.90 1.15 2.63; Mo(s) 0.68 1.26 0.07; I(l) -1.30 -3.25 2.32; I(l) 4.65 2.33 2.25; I(l) 2.36 5.46 2.40"}, "run_times": ["a search for a fragment's layers with the learned potential PET-MAD (74 atoms): 528 s on 16 vCPUs (AMD EPYC).", "anneals by molecular dynamics, and relaxations with a learned potential, and not DFT (70 atoms): 91 s on one shared H100.", "relaxations with a learned potential, and not DFT, 2 runs (70 to 82 atoms): 1 to 3 s each on one shared H100.", "rev-vdW-DF2 relaxation of a slab in our DFT code, 8 runs (70 to 82 atoms): 46 to 236 s each on 16 vCPUs (AMD EPYC, Intel Xeon).", "rev-vdW-DF2 single point on a slab in our DFT code, with a search for lower electronic states, 4 runs (70 to 82 atoms): 30 to 436 s each on 16 vCPUs (AMD EPYC, Intel Xeon).", "a search for a fragment's poses with the learned potential PET-MAD (76 atoms): 251 s on 16 vCPUs (AMD EPYC).", "a search for a fragment's poses among spectators with the learned potential PET-MAD (82 atoms): 327 s on 16 vCPUs (Intel Xeon).", "r²SCAN+rVV10 single point on a slab in our DFT code, with a search for lower electronic states, 2 runs (70 to 82 atoms): 196 to 316 s each on 16 vCPUs (AMD EPYC).", "optB88-vdW single point on a slab in our DFT code, with a search for lower electronic states, 2 runs (70 to 82 atoms): 76 to 159 s each on 16 vCPUs (AMD EPYC, Intel Xeon).", "RPBE single point on a slab in our DFT code, with a search for lower electronic states, 2 runs (70 to 82 atoms): 58 to 65 s each on 16 vCPUs (AMD EPYC, Intel Xeon).", "rev-vdW-DF2 force constants of an adsorbate by finite differences in our DFT code, 2 runs (82 atoms): 714 to 1,293 s each on 16 vCPUs (AMD EPYC, Intel Xeon)."]}